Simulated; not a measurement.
{"material": "amorphous SiO₂/largely crystalline HfO₂ with an oxide layer of 50% Sc and 50% Sr", "family": "dipole layers between amorphous silica and largely crystalline hafnia", "design": {"dopant": "Sr", "codopant": "Sc", "share": 50}, "added_cations_1e14_per_cm2": {"Sc": 3.63, "Sr": 3.63}, "method": "Learned potentials made this structure. NEP89 quenched the two films, and PET-MAD relaxed them, and then, with every mass set to 25 u, melted the middle of the stack at 5000 K, held it at 3200 K for 4.5 ps, cooled it to 1400 K in 9 ps and then to 100 K, and relaxed it. r²SCAN at 500 eV (PAW, Γ point, dipole correction) then relaxed it for up to 12 steps, towards 0.12 eV/Å. Atoms tagged 0 stayed where the potentials put them, and those tagged 2 moved as one body. The undoped stacks' and crystalline oxides' values were calculated beforehand in the DFT code, with the same PAW files. A threshold shift is the vacuum step of a blank, which is the same stack with a layer of HfO₂, less this stack's.", "check_against_measurements": "This method missed its check: for six elements, differences between mean shifts were 0.32 V off, where 0.25 was allowed and predicting no change gives 0.44. That supports a large change's direction, and not its size. The other quantities are unchecked. Measured with Sc alone, in other stacks: −0.05 V for a whole film of its oxide, with fixed charge taken out (Adachi et al., ECS Transactions 11(4), 157, 2007). Measured with Sr alone, in other stacks: the most negative of five caps of unknown dose (Kirsch et al., Applied Physics Letters, 2008), whose shifts were 0.25 to 0.6 V in size (Sivasubramani et al., VLSI Symposium 2007).", "limits": "There is no silicon channel, gate metal or fixed charge, and the layer was put at the interface by hand. The potentials have no explicit long-range electrostatics. PET-MAD's energies favour large dipoles more than r²SCAN's do, so it probably exaggerates differences between layers. The slab's free faces can set its gap. The melt's height is fixed by an assumed volume for each oxide, which the added thickness mostly repeats.", "note": "This is one small glass. Its step scatters from glass to glass by 0.6 to 1.2 V, depending on the layer, so only the mean of many is a prediction. A state's shares are as the DFT code divides it among the atoms, and another division would give other shares.", "zero_of_the_shifts": "The blank only adds HfO₂ to HfO₂, which should shift nothing, yet its vacuum step lies 0.26 ± 0.05 V from that of the stack with no layer, for an unknown cause. So the zero of these shifts is unsure by about that much, and those from the blank were mostly more negative than the measured ones.", "threshold_shift_of_all_cells_V": {"mean": -0.715, "standard_error": 0.079, "cells": 128, "mean_from_the_stack_with_no_layer": -0.45}, "r2SCAN": {"vacuum_step_hafnia_less_silica_eV": -1.095, "slab_gap_eV": 3.899, "highest_filled_state_shares": {"Si": 0.03, "O": 0.94, "Hf": 0.01, "Sc": 0.01, "Sr": 0.01}, "lowest_empty_state_shares": {"Si": 0.0, "O": 0.39, "Hf": 0.61, "Sc": 0.0, "Sr": 0.0}, "threshold_shift_V": -0.298, "largest_force_left_eV_per_angstrom": 0.072, "dopants": {"Sc": {"effective_coordination_number": 4.04, "oxygen_bond_angstrom": 2.025, "share_of_its_oxygens_on_Si": 0.43, "share_of_its_oxygens_on_Hf": 0.57}, "Sr": {"effective_coordination_number": 5.56, "oxygen_bond_angstrom": 2.534, "share_of_its_oxygens_on_Si": 0.67, "share_of_its_oxygens_on_Hf": 0.33}}, "Si_O_Si_bridges": 41, "oxygens_on_one_Si": 14, "O_O_bonds": 0}, "structure_from_the_learned_potentials": {"cell_angstrom": [10.5, 10.5, 29.0], "elements": "Si O O O O O O O O O Si Si O Si O O O O O Si O O Si Si Si O O Si O O O O O Si Si Si Si O O O Si O Si O O Si O Si O O O O O O O Si Si O O Si O Si Si O O Si O O O O O Si Hf Hf O Hf Hf O O O Hf O Hf O O O O O O O O O O O Hf Hf O O O O O O O O O O O Hf O O O Hf O Hf Hf O Hf O O Hf O Hf Hf O O Hf O O Hf O O Hf Hf O Hf O O O Hf O Hf O O Hf Sc Sr O Sr O O Sc O O O O O Sr Sc Sr O Sc O", "tags": "010010000000111110100001100110100011110101010110101010110010011000011110111212122212222222211122112221121221121212111212122211122111212111121221111111111111111111", "positions_angstrom": [[1.001, 0.464, 6.331], [0.697, 9.083, 10.024], [0.733, 9.462, 5.704], [10.414, 1.648, 5.989], [3.413, 5.318, 16.369], [9.079, 9.995, 8.668], [3.467, 5.588, 7.543], [7.79, 6.24, 5.343], [2.524, 7.428, 5.718], [0.857, 7.606, 7.656], [3.625, 1.691, 6.794], [9.263, 5.832, 5.925], [0.331, 9.937, 12.688], [0.116, 2.485, 14.728], [3.932, 3.148, 12.134], [7.688, 3.543, 12.309], [7.027, 5.963, 12.237], [1.061, 4.887, 7.892], [0.336, 1.276, 15.847], [0.24, 6.236, 8.286], [2.949, 3.075, 7.281], [9.174, 3.035, 8.022], [0.988, 7.881, 6.053], [8.094, 4.949, 11.575], [3.19, 4.41, 11.294], [4.939, 6.402, 5.395], [7.831, 2.153, 5.965], [10.284, 0.848, 12.147], [0.243, 6.264, 9.901], [4.55, 7.909, 7.475], [4.616, 1.567, 10.275], [6.599, 3.22, 8.022], [0.977, 0.293, 7.937], [2.572, 4.368, 8.155], [7.557, 2.015, 11.736], [0.128, 10.352, 9.282], [0.594, 5.815, 11.464], [7.256, 9.055, 10.534], [10.41, 6.859, 5.333], [5.316, 8.391, 12.26], [3.802, 6.824, 6.51], [7.729, 2.206, 10.136], [9.294, 2.764, 6.399], [8.014, 4.724, 9.936], [5.089, 1.95, 6.127], [5.692, 8.465, 10.743], [3.087, 4.145, 9.676], [7.906, 3.385, 9.0], [0.25, 2.028, 13.135], [3.947, 0.714, 8.028], [1.41, 3.438, 14.923], [9.305, 6.053, 7.55], [3.749, 0.511, 12.697], [6.349, 5.993, 7.505], [4.112, 5.559, 11.877], [4.507, 1.623, 11.888], [7.565, 9.588, 8.999], [6.233, 4.165, 5.568], [0.748, 6.08, 16.315], [6.339, 5.727, 5.898], [6.504, 0.295, 8.773], [4.948, 0.413, 9.22], [2.336, 6.562, 16.649], [2.498, 0.951, 5.883], [7.126, 8.416, 7.98], [6.422, 2.822, 6.435], [9.533, 4.225, 5.673], [9.584, 5.424, 11.967], [5.659, 7.153, 9.794], [1.597, 4.574, 11.635], [4.628, 9.502, 10.007], [5.906, 7.376, 8.21], [2.003, 3.016, 19.576], [8.608, 3.035, 19.494], [3.854, 1.964, 19.298], [8.764, 7.074, 23.238], [5.418, 8.379, 19.443], [1.76, 8.328, 21.654], [1.755, 9.517, 17.858], [1.763, 0.354, 21.849], [3.513, 9.74, 22.138], [5.262, 8.328, 21.656], [8.119, 8.24, 15.964], [0.016, 5.924, 23.662], [3.513, 3.117, 23.609], [8.763, 5.602, 21.852], [0.013, 8.364, 23.611], [5.261, 3.078, 21.653], [7.009, 3.116, 23.608], [7.012, 8.367, 23.613], [3.514, 0.677, 23.662], [1.611, 3.905, 17.835], [3.545, 4.357, 20.03], [6.943, 7.099, 19.761], [3.513, 4.489, 22.138], [0.013, 9.739, 22.14], [2.124, 6.712, 18.304], [5.433, 6.21, 14.536], [0.014, 3.116, 23.607], [7.012, 0.677, 23.667], [1.763, 3.079, 21.653], [7.953, 9.036, 17.892], [0.039, 4.005, 19.92], [3.514, 5.926, 23.665], [5.222, 10.062, 18.108], [8.762, 8.328, 21.656], [5.265, 0.353, 21.848], [0.069, 0.224, 17.464], [5.961, 3.539, 14.775], [5.262, 5.603, 21.849], [10.131, 6.866, 19.116], [7.012, 9.739, 22.142], [9.086, 1.209, 18.516], [1.764, 7.074, 23.236], [5.334, 3.475, 19.448], [7.465, 6.437, 16.464], [7.108, 0.395, 18.202], [8.762, 0.352, 21.853], [3.426, 9.231, 19.904], [5.264, 1.824, 23.236], [7.02, 9.68, 20.066], [8.763, 1.825, 23.238], [5.262, 7.074, 23.238], [7.011, 5.928, 23.662], [3.514, 1.45, 16.501], [3.327, 0.38, 18.158], [7.103, 4.32, 20.069], [0.014, 0.677, 23.663], [1.764, 1.826, 23.236], [9.922, 9.179, 16.333], [10.421, 9.379, 19.93], [1.57, 8.28, 19.436], [7.011, 4.49, 22.137], [1.449, 1.314, 18.711], [0.014, 4.49, 22.137], [7.036, 1.354, 16.471], [4.945, 7.214, 17.928], [6.458, 8.96, 15.175], [8.58, 8.095, 19.6], [1.766, 5.604, 21.846], [0.052, 5.233, 18.004], [3.509, 8.368, 23.608], [8.762, 3.078, 21.654], [5.5, 5.901, 16.608], [7.493, 3.249, 16.033], [9.401, 8.271, 11.669], [6.11, 1.553, 12.344], [0.694, 8.138, 14.574], [5.719, 4.138, 17.582], [6.77, 1.981, 19.362], [6.514, 7.598, 13.657], [0.072, 1.018, 10.499], [9.157, 3.113, 15.004], [2.691, 7.806, 15.751], [8.612, 0.891, 12.218], [8.907, 4.079, 17.792], [2.508, 9.086, 11.628], [2.745, 3.368, 16.245], [5.27, 0.601, 14.909], [1.03, 7.126, 12.262], [5.509, 4.727, 13.231], [8.565, 7.84, 14.005]]}, "structure_after_r2SCAN": {"cell_angstrom": [10.5, 10.5, 29.0], "elements": "Si O O O O O O O O O Si Si O Si O O O O O Si O O Si Si Si O O Si O O O O O Si Si Si Si O O O Si O Si O O Si O Si O O O O O O O Si Si O O Si O Si Si O O Si O O O O O Si Hf Hf O Hf Hf O O O Hf O Hf O O O O O O O O O O O Hf Hf O O O O O O O O O O O Hf O O O Hf O Hf Hf O Hf O O Hf O Hf Hf O O Hf O O Hf O O Hf Hf O Hf O O O Hf O Hf O O Hf Sc Sr O Sr O O Sc O O O O O Sr Sc Sr O Sc O", "tags": "010010000000111110100001100110100011110101010110101010110010011000011110111212122212222222211122112221121221121212111212122211122111212111121221111111111111111111", "positions_angstrom": [[1.001, 0.464, 6.331], [0.718, 9.116, 10.015], [0.733, 9.462, 5.704], [10.414, 1.648, 5.989], [3.34, 5.509, 16.272], [9.079, 9.995, 8.668], [3.467, 5.588, 7.543], [7.79, 6.24, 5.343], [2.524, 7.428, 5.718], [0.857, 7.606, 7.656], [3.625, 1.691, 6.794], [9.263, 5.832, 5.925], [0.321, 10.012, 12.639], [0.019, 2.722, 14.59], [3.918, 3.208, 12.087], [7.61, 3.596, 12.264], [6.999, 6.04, 12.156], [1.061, 4.887, 7.892], [0.243, 1.605, 15.792], [0.24, 6.236, 8.286], [2.949, 3.075, 7.281], [9.174, 3.035, 8.022], [0.988, 7.881, 6.053], [8.058, 4.991, 11.541], [3.131, 4.444, 11.269], [4.939, 6.402, 5.395], [7.831, 2.153, 5.965], [10.248, 0.91, 12.11], [0.219, 6.29, 9.897], [4.55, 7.909, 7.475], [4.627, 1.621, 10.23], [6.599, 3.22, 8.022], [0.977, 0.293, 7.937], [2.572, 4.368, 8.155], [7.519, 2.052, 11.728], [0.125, 10.374, 9.276], [0.558, 5.83, 11.464], [7.23, 9.055, 10.529], [10.41, 6.859, 5.333], [5.232, 8.423, 12.216], [3.802, 6.824, 6.51], [7.722, 2.213, 10.13], [9.294, 2.764, 6.399], [8.002, 4.742, 9.906], [5.089, 1.95, 6.127], [5.657, 8.482, 10.715], [3.068, 4.138, 9.667], [7.906, 3.385, 9.0], [0.199, 2.129, 13.051], [3.947, 0.714, 8.028], [1.291, 3.721, 14.709], [9.305, 6.053, 7.55], [3.684, 0.581, 12.624], [6.349, 5.993, 7.505], [4.006, 5.644, 11.812], [4.479, 1.682, 11.836], [7.565, 9.588, 8.999], [6.233, 4.165, 5.568], [0.703, 6.336, 16.171], [6.339, 5.727, 5.898], [6.504, 0.295, 8.773], [4.953, 0.434, 9.212], [2.297, 6.778, 16.54], [2.498, 0.951, 5.883], [7.126, 8.416, 7.98], [6.422, 2.822, 6.435], [9.533, 4.225, 5.673], [9.545, 5.448, 11.955], [5.636, 7.159, 9.787], [1.539, 4.57, 11.606], [4.611, 9.524, 9.978], [5.906, 7.376, 8.21], [1.871, 3.287, 19.372], [8.452, 3.331, 19.302], [3.721, 2.265, 19.055], [8.614, 7.368, 23.028], [5.272, 8.658, 19.252], [1.61, 8.622, 21.444], [1.632, 9.766, 17.658], [1.613, 0.647, 21.638], [3.362, 10.034, 21.927], [5.112, 8.622, 21.446], [8.072, 8.529, 15.804], [-0.134, 6.218, 23.451], [3.362, 3.411, 23.399], [8.613, 5.895, 21.642], [-0.137, 8.658, 23.4], [5.111, 3.371, 21.442], [6.858, 3.41, 23.398], [6.862, 8.66, 23.403], [3.364, 0.971, 23.452], [1.451, 4.128, 17.625], [3.399, 4.642, 19.817], [6.812, 7.395, 19.558], [3.363, 4.783, 21.927], [-0.137, 10.033, 21.93], [2.053, 6.964, 18.179], [5.373, 6.35, 14.422], [-0.137, 3.41, 23.396], [6.862, 0.971, 23.457], [1.613, 3.373, 21.442], [7.913, 9.368, 17.711], [-0.106, 4.314, 19.711], [3.363, 6.22, 23.454], [5.099, 10.326, 17.894], [8.612, 8.622, 21.446], [5.114, 0.646, 21.638], [-0.073, 0.484, 17.358], [5.822, 3.639, 14.614], [5.112, 5.897, 21.639], [10.01, 7.154, 18.88], [6.862, 10.033, 21.932], [8.944, 1.51, 18.381], [1.614, 7.367, 23.026], [5.194, 3.763, 19.246], [7.375, 6.748, 16.334], [6.984, 0.679, 18.053], [8.612, 0.646, 21.643], [3.286, 9.534, 19.708], [5.113, 2.118, 23.026], [6.871, 9.957, 19.86], [8.612, 2.118, 23.027], [5.112, 7.368, 23.028], [6.861, 6.221, 23.452], [3.35, 1.669, 16.311], [3.193, 0.635, 17.981], [6.954, 4.618, 19.863], [-0.137, 0.97, 23.453], [1.614, 2.12, 23.025], [9.858, 9.482, 16.128], [10.278, 9.676, 19.696], [1.433, 8.551, 19.234], [6.861, 4.784, 21.927], [1.327, 1.545, 18.586], [-0.136, 4.783, 21.926], [6.946, 1.568, 16.297], [4.806, 7.476, 17.762], [6.416, 9.176, 14.976], [8.458, 8.363, 19.4], [1.615, 5.898, 21.636], [-0.095, 5.474, 17.806], [3.359, 8.661, 23.397], [8.612, 3.372, 21.444], [5.423, 6.162, 16.476], [7.378, 3.45, 15.851], [9.42, 8.318, 11.6], [6.071, 1.576, 12.311], [0.664, 8.305, 14.504], [5.677, 4.383, 17.383], [6.615, 2.269, 19.186], [6.51, 7.702, 13.574], [0.025, 1.056, 10.46], [9.049, 3.343, 14.804], [2.702, 7.997, 15.623], [8.579, 0.939, 12.219], [8.764, 4.334, 17.579], [2.528, 9.084, 11.624], [2.62, 3.587, 16.04], [5.148, 0.756, 14.821], [1.007, 7.146, 12.244], [5.432, 4.856, 13.12], [8.55, 7.983, 13.897]]}, "run_times": ["melt and quench of 2 cells with the learned potential PET-MAD, 64 runs (162 atoms): 1,805 to 4,701 s each on 4 vCPUs (AMD EPYC, Intel Xeon).", "r²SCAN relaxation, 128 runs (162 atoms): 118 to 1,779 s each on 16 vCPUs (AMD EPYC, Intel Xeon).", "HSE06 single point, 4 runs (162 atoms): 430 to 992 s each on 16 vCPUs (AMD EPYC, Intel Xeon)."]}